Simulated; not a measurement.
{"formula": "Sc2CoAu", "space_group": "P4/mmm", "property": "magnetic moments under pressure", "method": {"name": "r²SCAN, from cells of slightly less and more volume with the shape and atoms relaxed, at 0 K", "program": "dft", "known_error": "In our tests of r²SCAN on three strongly magnetic metals, the net moment's fall with pressure was within 12% of the measured one in two of them, but three times too small in YFe₂, and in 29 crystals whose d ln m/d ln V was 1 or more, another meta-GGA found no magnetic order in half, and typically differed by a factor of two in the rest."}, "notes": ["The values leave out spin–orbit coupling.", "The remaining notes are on the crystal's structure and ground state.", "r²SCAN can give a metal moments that are too large, or that the real one lacks, and can choose the wrong order."], "caution": "The crystal's structure or ground state is in some doubt; see the notes after the results.", "structure": {"cell": {"a": 3.232, "c": 6.707}, "sites": [["Sc", "2g", 0, 0, 0.2288], ["Co", "1c", 0.5, 0.5, 0], ["Au", "1d", 0.5, 0.5, 0.5]], "relaxed_in": "r²SCAN", "starting_structure": "a calculated one from the Alexandria database"}, "values": {"log_moment_slope_with_log_volume": 1.19, "hydrostatic_bulk_modulus_GPa": 109}, "ground_state": {"method": "r²SCAN", "program": "dft", "energy_above_hull_meV_per_atom": 0, "magnetic_order": "antiferromagnetic"}, "notes_on_the_results": {"notes": ["With 2% less and more volume (steps of 0.02 in ln V), and the shape and atoms relaxed, in the same magnetic order, the pressure changes by +2.28 and −2.08 GPa, which is a bulk modulus of 109 GPa. Each 1% of volume changes a by 0.34% and c by 0.31%.", "The integral of the spin density's size, which is 0.59 μB per atom, changes by −2.40% when squeezed and by +2.35% when stretched, so d ln m/d ln V is 1.19.", "The remaining notes are on the crystal's structure and ground state.", "Against the structure on which the magnetic orders were first compared, the lowest one's relaxation strains the crystal by up to 3.1%."]}, "run_times": {"this_property": ["r²SCAN relaxation in a fixed cell, 5 runs (8 atoms, 676 k-points, spin-polarised): from 11 s (1 step) to 23 s (3 steps) on 16 vCPUs (AMD EPYC), summing to 94 s."]}}